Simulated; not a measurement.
{"formula": "BI3", "space_group": "P6_3/m", "property": "effective masses", "method": {"name": "r²SCAN+rVV10 without spin–orbit coupling or phonons, as the bare bands' conductivity masses, averaged over each edge's carriers at 300 K", "program": "The DFT code and BoltzTraP2 26.3.1", "known_error": "We have no test on crystals of molecules, whose masses depend strongly on the functional, and whose real carriers often hop as small polarons."}, "notes": ["A carrier's mass is the harmonic mean over directions.", "The distance to the next band is the least at one k-point, among the states within 0.1 eV of the edge.", "Spin–orbit coupling on its heavy atoms can change the masses markedly.", "Spin–orbit coupling splits a degenerate valence top, and can make the holes' density-of-states mass lighter.", "Coordinates of k are in the reciprocal axes of the conventional cell.", "The remaining notes are on the crystal's structure and ground state.", "In a crystal of molecules, the gap in r²SCAN+rVV10 was typically 35 to 45% narrower than by G₀W₀ in our tests.", "With spin–orbit coupling a gap in r²SCAN+rVV10 is usually too narrow, so it needn't be nearer the real one than the gap without."], "values": {"electron_mass_mₑ": 2.1, "electron_masses_by_direction_mₑ": {"in the ab plane": 1.7, "along c": 3.7}, "electron_density_of_states_mass_mₑ": 3.0, "effective_density_of_conduction_states_at_300_K_per_cm3": 1.3e+20, "conduction_bottom_at": "near k = (0, 0, 0.33)", "distance_to_the_next_conduction_band_eV": 0.0, "hole_mass_mₑ": 2.1, "hole_masses_by_direction_mₑ": {"in the ab plane": 1.4, "along c": 31}, "hole_density_of_states_mass_mₑ": 7.5, "effective_density_of_valence_states_at_300_K_per_cm3": 5.1e+20, "valence_top_at": "K", "distance_to_the_next_valence_band_eV": 0.0}, "structure": {"cell": {"a": 6.982, "c": 7.19}, "sites": [["B", "2c", "1/3", "2/3", 0.25], ["I", "6h", 0.0388, 0.3545, 0.25]], "relaxed_in": "r²SCAN+rVV10", "starting_structure": "a measured one from the Crystallography Open Database"}, "ground_state": {"method": "r²SCAN+rVV10", "program": "dft", "energy_above_hull_meV_per_atom": 0, "magnetic_order": "none"}, "notes_on_the_results": {"notes": ["Two bands meet at the valence top, to within 5 meV."]}, "run_times": {"this_property": ["r²SCAN+rVV10 single point with band energies, 2 runs (8 atoms, 4×4×4 k-mesh): 6 s (bands at 2 k-points) and 12 s (bands at 32 k-points) on 4 vCPUs (AMD EPYC).", "r²SCAN+rVV10 single point with band energies, 4 runs (8 atoms, 4×4×4 k-mesh): from 9 s (bands at 247 k-points) to 14 s (bands at 320 k-points) on 16 vCPUs, summing to 48 s.", "BoltzTraP2, band interpolation and Boltzmann transport (8 atoms, 6 bands, 414 irreducible k-points): 4 s on 4 vCPUs (AMD EPYC).", "Together these used 14 vCPU-minutes."]}}